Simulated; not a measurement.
{"formula": "Na2CuMnI6", "space_group": "R3", "property": "electric field gradients and quadrupole couplings", "method": {"name": "r²SCAN+U+rVV10 (U = 1.7 eV on Mn)", "program": "dft", "known_error": "In our tests on 74 crystals, none a known magnet or with a U, 83 quadrupole couplings lay typically 10% from the measured ones, but small ones can be far off, and in four salts with nearly degenerate d orbitals Fe's Mössbauer splittings were mostly 1.6 to 3 times too large."}, "notes": ["The gradients are for atoms at rest. Vzz is the tensor's principal value of largest size. A coupling is the size of eQVzz/h, for the isotope's tabulated quadrupole moment Q (Stone, IAEA, INDC(NDS)-0833, 2021). A site's number counts its element's sites in the structure's order.", "Spin–orbit coupling is left out, which can move the gradients at and beside I. In our tests it moved some heavy elements' by next to nothing, and Bi's in Bi₂Se₃ by over half.", "The gradients are those of the magnetic state, whose order, uneven filling of the orbitals or slight distortion can give a site a gradient or an asymmetry that the structure's symmetry forbids. Where it makes a site's atoms differ, the largest is given. An NQR line leaves out the hyperfine field of that order, which would split it.", "The remaining notes are on the crystal's structure and ground state.", "r²SCAN binds monovalent Cu in halides too weakly against divalent Cu and the metal, by 0.3 to 0.5 eV for each Cu atom in our tests against measurement. So it makes the real CuCl, CuBr and CuI unstable, and halides with less Cu too stable.", "r²SCAN+U+rVV10 can choose the wrong magnetic order, or give one to a crystal that really has none."], "caution": "The crystal's structure or ground state is in some doubt; see the notes after the results.", "values": {"sites": {"Na1": {"Vzz_1e21_V_per_m2": 0.27, "asymmetry": 0.0, "isotope": "23Na", "quadrupole_coupling_size_MHz": 0.684, "highest_NQR_line_MHz": 0.342}, "Na2": {"Vzz_1e21_V_per_m2": 0.04}, "Cu": {"Vzz_1e21_V_per_m2": 3.1, "asymmetry": 0.0, "Vzz_axis": "along c", "isotope": "63Cu", "quadrupole_coupling_size_MHz": 16.5, "highest_NQR_line_MHz": 8.25}, "Mn": {"Vzz_1e21_V_per_m2": 0.45, "asymmetry": 0.0, "isotope": "55Mn", "quadrupole_coupling_size_MHz": 3.56, "highest_NQR_line_MHz": 1.07}, "I1": {"Vzz_1e21_V_per_m2": 28.6, "asymmetry": 0.65, "isotope": "127I", "quadrupole_coupling_size_MHz": 476, "highest_NQR_line_MHz": 133}, "I2": {"Vzz_1e21_V_per_m2": 31.5, "asymmetry": 0.26, "isotope": "127I", "quadrupole_coupling_size_MHz": 524, "highest_NQR_line_MHz": 155}}}, "structure": {"cell": {"a": 7.529, "c": 21.032}, "sites": [["Na", "3a", 0, 0, 0], ["Na", "3a", 0, 0, 0.482], ["Cu", "3a", 0, 0, 0.2142], ["Mn", "3a", 0, 0, 0.7974], ["I", "9b", 0.0168, 0.3731, 0.5561], ["I", "9b", 0.0423, 0.7, 0.3921]], "relaxed_in": "r²SCAN+U+rVV10 (U = 1.7 eV on Mn)", "starting_structure": "a calculated one from the Alexandria database"}, "ground_state": {"method": "r²SCAN+U+rVV10", "program": "dft", "energy_above_hull_meV_per_atom": 102, "magnetic_order": "ferromagnetic"}, "notes_on_the_results": {"notes": ["By Löwdin's projections, Cu's d orbitals hold 9.75 electrons, and dxy + dx²−y² − (dxz + dyz)/2 − dz² is −0.14, with z along the axis of Vzz. These counts move charge from anions to cations, so they compare only between sites with like neighbours, and to about 0.03 electron. A positive imbalance makes Vzz more positive, but uneven p orbitals, which aren't counted, often outweigh it.", "At Na1, Na2, Mn, I1 and I2, a coarser mesh of k-points may change the gradient by up to a quarter, or by 0.04 × 10²¹ V/m² where it is small.", "At Na2 the asymmetry comes out as 0.00, and 23Na's coupling and highest NQR line as 0.099 and 0.05 MHz. Only Vzz is given as a value, and it shows only that the gradient is near zero, since in a metal so small a one may be mostly the k-mesh's noise.", "The remaining notes are on the crystal's structure and ground state.", "The Mn ions lie on a symmetry axis and, by a rough count from the net moment, may have their d level partly filled. Uniform strains that split it led to no clearly lower state, but no run started from a Jahn–Teller distortion that alternates from ion to ion. So r²SCAN+U+rVV10 could have missed a gap that needs such a distortion, or an order of the orbitals or charges.", "The electrons with a U may settle in several states, and this is the lowest that a search found in this cell.", "The crystal comes out as a metal with its U, which suits insulators: a U favours moments, and an order of charges or orbitals that would open a gap can be missed.", "Spin–orbit coupling takes the ground state's density of states at the Fermi level from 0.54 to 0.66 per eV per atom."]}, "run_times": {"this_property": ["r²SCAN+U+rVV10 single point with electric field gradients, 2 runs (10 atoms, spin-polarised): 2.0 min (675 k-points) and 6.8 min (11×11×11 k-mesh) on 16 vCPUs.", "r²SCAN+U+rVV10 single point (10 atoms, 392 k-points, spin-polarised): 3.2 min on 16 vCPUs (Intel Xeon).", "Together these used 3.2 vCPU-hours."]}}